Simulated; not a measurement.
{"formula": "Fe5Si2B", "space_group": "I4/mcm", "property": "magnetic moments under pressure", "method": {"name": "r²SCAN, from cells of slightly less and more volume with the shape and atoms relaxed, at 0 K", "program": "dft", "known_error": "In our tests of r²SCAN on three strongly magnetic metals, the net moment's fall with pressure was within 12% of the measured one in two of them, but three times too small in YFe₂, and in 29 crystals whose d ln m/d ln V was 1 or more, another meta-GGA found no magnetic order in half, and typically differed by a factor of two in the rest."}, "notes": ["The remaining notes are on the crystal's structure and ground state.", "r²SCAN puts the magnetic metals Cr, Fe and Co too low in energy beside many of their compounds, so one that has been made can seem unstable, most of all where that element is among its competing phases.", "r²SCAN can give a metal moments that are too large, or that the real one lacks, and can choose the wrong order."], "caution": "Some of these results are doubtful; see the notes after them.", "structure": {"cell": {"a": 8.72, "c": 4.414}, "sites": [["Fe", "4b", 0, 0.5, 0.25], ["Fe", "16k", 0.0692, 0.2092, 0], ["Si", "8h", 0.1692, 0.6692, 0], ["B", "4a", 0, 0, 0.25]], "relaxed_in": "r²SCAN", "starting_structure": "a calculated one from the Materials Project"}, "values": {"log_moment_slope_with_log_volume": 1.21, "hydrostatic_bulk_modulus_GPa": 187}, "ground_state": {"method": "r²SCAN", "program": "dft", "energy_above_hull_meV_per_atom": 46, "magnetic_order": "antiferromagnetic"}, "notes_on_the_results": {"notes": ["With 2% less and more volume (steps of 0.02 in ln V), and the shape and atoms relaxed, in the same magnetic order, the pressure changes by +3.82 and −3.64 GPa, which is a bulk modulus of 187 GPa. Each 1% of volume changes a by 0.30% and c by 0.41%.", "The integral of the spin density's size, which is 1.54 μB per atom, changes by −2.59% when squeezed and by +2.25% when stretched, so d ln m/d ln V is 1.21.", "Its elastic constants didn't settle whether the structure is mechanically stable, and these results are for it with its symmetry kept."]}, "run_times": {"this_property": ["r²SCAN relaxation in a fixed cell, 8 runs (32 atoms, 288 k-points, spin-polarised): from 3.4 min (3 steps) to 9.7 min (7 steps) on 16 vCPUs, summing to 44 min."]}}